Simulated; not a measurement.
{"formula": "Y2Au2Pb", "space_group": "P4_2/mnm", "property": "orbital make-up of the electronic states", "method": {"name": "r²SCAN, with Löwdin's projections of the states", "program": "our DFT code", "known_error": "In our tests on 61 crystals, our DFT code and VASP agreed within 0.05 eV on a centre and 1 point on a share nine times in ten, but another choice of orbitals often changes a share by 10 to 60% of itself, and typically moves a centre by 0.1 eV, or by 0.3 for an early metal's d and 0.7 for a metal's p."}, "notes": ["Our DFT code projects the states on free atoms' orbitals, made orthogonal by Löwdin's method, and our own script averages over energy, so counts and shares are approximate.", "A shell's centre is the mean energy of the middle 80% of its filled states, over all its element's atoms, and its marks are the means around their 10% and 90% points. Its count includes its share of the bonds, so a formally empty shell has one too.", "Energies are from the Fermi level, and states are counted down to −12 eV, or −17 for Y 4d, Pb 6s and Pb 6p. A shell may have gaps between its marks, so its centre is a mean and needn't be a level. Weight in a distant band can pull a mark far out, and the centre too.", "Densities of states are of both spins, and are converged to about 5%, except beside narrow peaks and in dips. Those at the Fermi level are averaged over about 0.1 eV, so beside a steep edge they take in its tail.", "The rest of the states lies in shells that aren't named, such as most elements' outer s, or in no orbital, as between the atoms. Most metals' empty p shells aren't projected on, so their neighbours' counts and shares take in part of that weight.", "The d shell of Y is wide enough to take in part of the neighbours' states, so its weight in the filled states and at the Fermi level can be too high.", "These states are calculated without spin–orbit coupling, which would split Au 5d and Pb 6p."], "values": {"filled_shells": {"Y 4d": {"electrons_per_atom": 2.1, "centre_eV": -2.69, "lower_mark_eV": -6.5, "upper_mark_eV": -0.4}, "Au 5d": {"electrons_per_atom": 9.6, "centre_eV": -5.23, "lower_mark_eV": -6.1, "upper_mark_eV": -4.3}, "Pb 6s": {"electrons_per_atom": 1.6, "centre_eV": -8.82, "lower_mark_eV": -9.9, "upper_mark_eV": -3.9}, "Pb 6p": {"electrons_per_atom": 2.9, "centre_eV": -2.58, "lower_mark_eV": -5.8, "upper_mark_eV": -0.7}}, "states_at_the_fermi_level_per_eV_per_atom": 0.28, "mean_states_per_eV_per_atom_in_ranges_from_the_fermi_level": {"−1.5 to 0 eV": 0.51, "−0.3 to 0 eV": 0.36, "0 to 0.3 eV": 0.48, "0 to 1.5 eV": 0.6}, "shares_at_the_fermi_level_percent": {"Y 4d": 58, "Pb 6p": 15, "Au 5d": 4, "Pb 6s": 2, "the rest": 21}, "states_at_the_fermi_level_per_eV_per_atom_of_its_element": {"Y 4d": 0.41, "Au 5d": 0.03, "Pb 6s": 0.026, "Pb 6p": 0.21}}, "structure": {"cell": {"a": 7.992, "c": 7.488}, "sites": [["Y", "4f", 0.1573, 0.1573, 0], ["Y", "4g", 0.3178, 0.6822, 0], ["Au", "8j", 0.3742, 0.3742, 0.2219], ["Pb", "4d", 0, 0.5, 0.25]], "relaxed_in": "r²SCAN", "starting_structure": "a calculated one from the Materials Cloud three-dimensional crystals database, as copied in the data set Massive Atomic Diversity"}, "ground_state": {"method": "r²SCAN", "program": "our DFT code", "energy_above_hull_meV_per_atom": 3, "magnetic_order": "none"}, "notes_on_the_results": {"notes": ["Within 1.5 eV of the Fermi level the density of states, per eV and atom and averaged over about 0.1 eV, is highest (1.01) at +1.10 eV. Within 1.5 eV of the Fermi level it is lowest (0.25) at −0.05 eV."]}, "run_times": {"this_property": ["Our DFT code, r²SCAN single point with density of states (20 atoms, 5×5×5 k-mesh, 9×9×9 k-mesh for the density of states): 43 s on 16 vCPUs (AMD EPYC)."]}}